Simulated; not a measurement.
{"formula": "NiPd6Zn5", "space_group": "Cmmm", "property": "magnetic moments under pressure", "method": {"name": "r²SCAN, from cells of slightly less and more volume with the shape and atoms relaxed, at 0 K", "program": "dft", "known_error": "In our tests of r²SCAN on three strongly magnetic metals, the net moment's fall with pressure was within 12% of the measured one in two of them, but three times too small in YFe₂, and in 29 crystals whose d ln m/d ln V was 1 or more, another meta-GGA found no magnetic order in half, and typically differed by a factor of two in the rest."}, "notes": ["The remaining notes are on the crystal's structure and ground state.", "r²SCAN can give a metal moments that are too large, or that the real one lacks, and can choose the wrong order."], "values": {"log_moment_slope_with_log_volume": 2.15, "hydrostatic_bulk_modulus_GPa": 162}, "structure": {"cell": {"a": 4.085, "b": 12.261, "c": 6.586}, "sites": [["Ni", "2a", 0, 0, 0], ["Pd", "4l", 0, 0.5, 0.2534], ["Pd", "8n", 0, 0.1671, 0.2481], ["Zn", "2d", 0, 0, 0.5], ["Zn", "4i", 0, 0.3394, 0], ["Zn", "4j", 0, 0.3334, 0.5]], "relaxed_in": "r²SCAN", "starting_structure": "a calculated one from the Alexandria database"}, "ground_state": {"method": "r²SCAN", "program": "dft", "energy_above_hull_meV_per_atom": 18, "magnetic_order": "antiferromagnetic"}, "notes_on_the_results": {"notes": ["With 2% less and more volume (steps of 0.02 in ln V), and the shape and atoms relaxed, in the same magnetic order, the pressure changes by +3.41 and −3.08 GPa, which is a bulk modulus of 162 GPa. Each 1% of volume changes a by 0.28%, b by 0.30% and c by 0.42%.", "The integral of the spin density's size, which is 0.09 μB per atom, changes by −4.71% when squeezed and by +3.89% when stretched, so d ln m/d ln V is 2.15."]}, "run_times": {"this_property": ["r²SCAN relaxation in a fixed cell, 8 runs (24 atoms, 288 k-points, spin-polarised): from 99 s (1 step) to 2.0 min (4 steps) on 16 vCPUs (Intel Xeon), summing to 15 min."]}}